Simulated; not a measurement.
{"formula": "SbF3", "space_group": "Ama2", "property": "relaxed structure and ground state", "method": {"name": "r²SCAN+D4", "program": "dft", "in_general": "The crystal is relaxed with density functional theory in a plane-wave PAW code, using r²SCAN+D4, with spin. That is r²SCAN, a meta-GGA functional, with the D4 correction for dispersion forces. DFT starts from a learned potential's guess (PET-MAD or PET-OMat) where that lies near the starting structure, and from the starting structure too where the guess goes far. A few collinear magnetic orders are tried wherever a moment survives, and the relaxation keeps the starting symmetry unless such an order lowers it. All this is at 0 K, for perfectly ordered crystals, without zero-point energy, spin–orbit coupling or a Hubbard U. D4 adds an attraction between pairs of atoms, whose strength goes by their elements, their numbers of neighbours and their estimated charges, and a term for triples. For many elements the pairs' strength can change abruptly with the number of neighbours, which put steps of up to 40 meV per atom in the energies of their measured crystals as we scaled the cells. Such steps turned up with Be, Na, Mg, K, Ca, Cr, Mn, Fe, Co, Ni, Rb, Sr, Tc, Ru, Pd, In, Sn, Cs, Ba, Eu, Re, Os, Tl and Pb, though seldom with some of them. Smaller ones, of up to about 7 meV per atom, also turned up with some of the other elements, most often Mo and W."}, "structure": {"cell": {"a": 7.206, "b": 7.352, "c": 4.814}, "sites": [["Sb", "4b", 0.25, 0.2073, 0], ["F", "4b", 0.25, 0.4585, 0.1411], ["F", "8c", 0.0703, 0.2934, 0.7227]], "relaxed_in": "r²SCAN+D4", "starting_structure": "a measured one from the Crystallography Open Database", "before_relaxation": {"space_group": "Ama2", "cell": {"a": 7.26, "b": 7.46, "c": 4.95}, "sites": [["Sb", "4b", 0.25, 0.2138, 0], ["F", "4b", 0.25, 0.4474, 0.153], ["F", "8c", 0.0685, 0.294, 0.7398]]}}, "values": {"volume_Å3_per_atom": 15.94, "density_g_per_cm3": 4.66, "formation_energy_eV_per_atom": -2.496, "band_gap_eV": 5.07, "least_direct_gap_eV": 5.55, "magnetic_order": "none"}, "measured": ["Measured at an unlisted temperature: a = 7.260 Å, b = 7.460 Å and c = 4.950 Å (Journal of the Chemical Society A: Inorganic, Physical, Theoretical, page 2751, 1970; COD 1527327). The relaxed volume is 4.9% smaller. In the measured cell, the relaxed fractional coordinates put every atom within 0.09 Å of its measured place. One Sb atom's 3 nearest F in the measured crystal lie at a mean of 1.92 Å, and in the relaxed one the same atoms lie at a mean of 1.97 Å. Either the calculation or the measurement may be at fault, since published coordinates are often much less sure than the cell."], "notes_on_the_results": {"notes": ["Relaxed SbF₃: space group Ama2, 8 atoms in the primitive cell, 15.94 Å³ per atom, 4.66 g/cm³", "Neighbours: Sb has 6 F (3 at 1.96 to 1.97 and 3 at 2.52 to 2.54 Å) [SbF₃ trigonal pyramid]. F1 has 2 Sb at 1.97 and 2.52 Å (157° apart). F2 has 2 Sb at 1.96 and 2.54 Å (152° apart).", "The strongest bonds, judged by their lengths, form separate SbF₃ groups, and the shortest contact between those is Sb–F at 2.52 Å.", "Formation energy: −2.496 eV per atom, from rhombohedral Sb (space group R-3m) and F₂ molecules.", "Magnetism: no moments survive from a start with parallel spins.", "Band gap (r²SCAN+D4): 5.07 eV, indirect, from the zone-boundary point k = (0, 1, 0) to Γ. The least direct gap is 5.55 eV, at Γ. Here k is in the reciprocal axes of the conventional cell."]}, "run_times": {"this_calculation": ["r²SCAN+D4 single point (8 atoms, 96 k-points, spin-polarised): 12 s on 4 vCPUs (AMD EPYC).", "r²SCAN+D4 relaxation (8 atoms, 96 k-points, 9 steps): 16 s on 4 vCPUs (AMD EPYC).", "r²SCAN+D4 relaxation (8 atoms, 288 k-points, 2 steps): 5 s on 16 vCPUs (Intel Xeon).", "r²SCAN+D4 single point with band energies, 2 runs (8 atoms, 96 k-points): 5 s (bands at 18 k-points) and 14 s (bands at 78 k-points) on 4 vCPUs (AMD EPYC).", "Together these used 4.5 vCPU-minutes."]}}